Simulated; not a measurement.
{"formula": "Zr6PdGa", "space_group": "Pm-3", "property": "relaxed structure and formation energy", "method": {"name": "r²SCAN", "program": "dft", "known_error": "On alloys and other crystals with few anions or none in our tests, it missed measured formation enthalpies by 0.05 eV per atom and volumes by 1.5% on average. Its competing phases and elements may have used any of our builds. Put on one zero, their energies agreed within 0.13 meV per atom in nine of ten, but about one magnetic run in fifty ended in another state."}, "notes": ["A learned potential took the relaxation's first steps, and DFT finished it. No distortion of lower symmetry was looked for, except any that an order of spins or orbitals brings, so the crystal may be unstable against one.", "The hull is built from a list of measured and predicted phases of these elements, in the same method. Most of those were relaxed by a learned potential and then loosely by DFT, which in a few left the potential's cell as it was.", "In our tests the cohesive energies of 22 transition metals missed by 0.4 eV per atom on average, and a compound carries its elements' errors in proportion.", "The states at the Fermi level are averaged over about 0.1 eV.", "The formation energy is relative to ω-Zr (lower in r²SCAN than its usual form), fcc Pd (ferromagnetic in r²SCAN, unlike the real metal; the moments lower that metal by about 10 meV per Pd atom) and α-Ga.", "Our list of phases has no other structure of this formula, so none was compared."], "caution": "Some of these results are doubtful; see the notes after them.", "structure": {"cell": {"a": 5.477}, "sites": [["Zr", "6f", 0.2479, 0, 0.5], ["Pd", "1a", 0, 0, 0], ["Ga", "1b", 0.5, 0.5, 0.5]], "relaxed_in": "r²SCAN", "before_relaxation": {"source": "a calculated one from the Alexandria database", "space_group": "Pm-3", "cell": {"a": 5.494}, "sites": [["Zr", "6f", 0.2488, 0, 0.5], ["Pd", "1a", 0, 0, 0], ["Ga", "1b", 0.5, 0.5, 0.5]]}}, "values": {"formation_energy_eV_per_atom": -0.322, "energy_above_hull_meV_per_atom": 60, "cohesive_energy_eV_per_atom": 5.46, "band_gap_eV": 0.0, "states_at_fermi_level_per_eV_per_atom": 1.14, "unenhanced_sommerfeld_coefficient_mJ_per_K2_per_mol_of_atoms": 2.68, "density_g_per_cm3": 7.31, "volume_Å3_per_atom": 20.53, "magnetic_order": "ferromagnetic", "kind_of_order_is_decided_in_this_method": false, "net_moment_μB_per_formula_unit": 0.4, "dimensions_of_bonding": 3, "is_polar": false, "nearest_neighbours_Å": {"Zr–Zr": 2.72, "Zr–Pd": 3.06, "Zr–Ga": 3.07}, "neighbours": {"Zr": "10 Zr (1 at 2.72, 1 at 2.76 and 8 at 3.35 Å), 2 Pd at 3.06 Å and 2 Ga at 3.07 Å", "Pd": "12 Zr at 3.06 Å [icosahedron]", "Ga": "12 Zr at 3.07 Å [icosahedron]"}, "lowest_mixture_of_other_formulas": [{"formula": "Zr2Ga", "space_group": "I4/mcm", "share_of_atoms": 0.375, "formation_energy_eV_per_atom": -0.53, "structure_is_from": "the Materials Project"}, {"formula": "Zr2Pd", "space_group": "I4/mmm", "share_of_atoms": 0.375, "formation_energy_eV_per_atom": -0.49, "structure_is_from": "the Materials Project"}, {"formula": "Zr", "share_of_atoms": 0.25}], "energy_above_that_mixture_meV_per_atom": 60}, "notes_on_the_results": {"notes": ["Its moments are too faint for the states to be ranked, so the kind of order isn't decided.", "DFT often gives a metal weak moments that the real one lacks, so this one's may not be real."]}, "run_times": {"relaxation_and_ground_state": ["The learned potential PET-MAD, first guess at the structure, which DFT may not use (8 atoms): 12 s on 4 vCPUs (AMD EPYC).", "r²SCAN single point, 7 runs (8 atoms): from 7 s (250 k-points, light settings) to 27 s (9×9×9 k-mesh, spin-polarised) on 4 vCPUs (AMD EPYC), summing to 1.9 min.", "r²SCAN single point, 2 runs (16 atoms, 5×5×5 k-mesh, spin-polarised, light settings): 11 to 14 s each on 16 vCPUs (AMD EPYC).", "r²SCAN relaxation, 2 runs (8 atoms, 250 k-points, spin-polarised, 5 steps): 13 s each on 16 vCPUs (AMD EPYC).", "r²SCAN single point with band energies (8 atoms, 9×9×9 k-mesh, bands at 98 k-points, spin-polarised): 16 s on 16 vCPUs (AMD EPYC).", "Together these used 26 vCPU-minutes."]}}